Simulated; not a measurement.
{"formula": "Cs2AuTaS4", "space_group": "Fddd", "property": "effective masses", "method": {"name": "r²SCAN+rVV10 without spin–orbit coupling or phonons, as the bare bands' conductivity masses, averaged over each edge's carriers at 300 K", "program": "The DFT code and BoltzTraP2 26.3.1", "known_error": "In our tests against HSE06 with spin–orbit coupling, r²SCAN's mean masses were 8% off for the electrons of 12 semiconductors and 13% off for the holes of nine, which were mostly too light."}, "notes": ["A carrier's mass is the harmonic mean over directions.", "The distance to the next band is the least at one k-point, among the states within 0.1 eV of the edge.", "Spin–orbit coupling on its heavy atoms can change the masses markedly.", "Coordinates of k are in the reciprocal axes of the conventional cell.", "The remaining notes are on the crystal's structure and ground state.", "The gap in r²SCAN+rVV10 is typically 20 to 30% too narrow, by our tests."], "values": {"electron_mass_mₑ": 1.4, "electron_masses_by_direction_mₑ": {"along a": 0.71, "along b": 2.0, "along c": 3.8}, "electron_density_of_states_mass_mₑ": 2.2, "effective_density_of_conduction_states_at_300_K_per_cm3": 8.1e+19, "conduction_bottom_at": "near k = (0, 0.83, 0)", "distance_to_the_next_conduction_band_eV": 0.0, "hole_mass_mₑ": 2.1, "hole_masses_by_direction_mₑ": {"along a": 0.96, "along b": 3.0, "along c": 35}, "hole_density_of_states_mass_mₑ": 4.9, "effective_density_of_valence_states_at_300_K_per_cm3": 2.7e+20, "valence_top_at": "near k = (0.52, 0, 0.05)", "distance_to_the_next_valence_band_eV": 0.0}, "structure": {"origin_choice": 2, "cell": {"a": 5.834, "b": 14.07, "c": 24.403}, "sites": [["Cs", "16g", 0.125, 0.125, 0.4448], ["Au", "8a", 0.125, 0.125, 0.125], ["Ta", "8b", 0.125, 0.125, 0.625], ["S", "32h", 0.0942, 0.2785, 0.9299]], "relaxed_in": "r²SCAN+rVV10", "starting_structure": "a calculated one, made by putting other elements into a structure from the Materials Project or the Crystallography Open Database and relaxing it with the learned potential PET-OMat"}, "ground_state": {"method": "r²SCAN+rVV10", "program": "dft", "energy_above_hull_meV_per_atom": 19, "magnetic_order": "none"}, "run_times": {"this_property": ["r²SCAN+rVV10 single point with band energies, 5 runs (16 atoms, 20 k-points): from 14 s (bands at 37 k-points) to 43 s (bands at 320 k-points) on 16 vCPUs (Intel Xeon), summing to 2.5 min.", "r²SCAN+rVV10 single point with band energies (16 atoms, 20 k-points, bands at 2 k-points): 18 s on 4 vCPUs (Intel Xeon).", "BoltzTraP2, band interpolation and Boltzmann transport (16 atoms, 9 bands, 409 irreducible k-points): 5 s on 4 vCPUs (Intel Xeon).", "Together these used 42 vCPU-minutes."]}}